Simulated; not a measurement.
{"formula": "MgAl6O10", "space_group": "Cm", "property": "band gap", "method": {"name": "HSE06, without phonons or spin–orbit coupling, but for the values that name the coupling", "program": "dft", "known_error": "In our tests on crystals other than halides to which it gave 4 to 6 eV, HSE06 missed 14 measured band gaps by 0.4 eV on average, nearly always too narrow, and 28 edges of absorption by as much, either way."}, "notes": ["Whether the gap is direct is left open, since the calculated cell is nearly 5 copies of a smaller one, whose bands it folds together."], "caution": "The crystal's structure or ground state is in some doubt; see the notes after the results.", "values": {"band_gap_eV": 4.81, "gap_type": null, "least_direct_gap_eV": null, "band_gap_with_spin_orbit_eV": 4.81}, "structure": {"cell": {"a": 9.746, "b": 5.666, "c": 23.282, "beta": 98.05}, "sites": [["Mg", "2a", 0.0008, 0, -0.0002], ["Mg", "2a", 0.0526, 0, 0.149], ["Mg", "2a", 0.403, 0, 0.2022], ["Mg", "2a", 0.4592, 0, 0.3571], ["Al", "2a", 0.118, 0, 0.8705], ["Al", "2a", 0.1366, 0, 0.3768], ["Al", "2a", 0.1931, 0, 0.5945], ["Al", "2a", 0.2508, 0, 0.7514], ["Al", "2a", 0.326, 0, 0.9743], ["Al", "2a", 0.5124, 0, 0.5693], ["Al", "2a", 0.5252, 0, 0.0736], ["Al", "2a", 0.649, 0, 0.9435], ["Al", "2a", 0.7204, 0, 0.6755], ["Al", "2a", 0.7277, 0, 0.175], ["Al", "2a", 0.7959, 0, 0.4014], ["Al", "2a", 0.8544, 0, 0.5505], ["Al", "2a", 0.9262, 0, 0.7791], ["Al", "2a", 0.9303, 0, 0.276], ["Al", "4b", 0.0758, 0.2499, 0.4746], ["Al", "4b", 0.1779, 0.248, 0.2759], ["Al", "4b", 0.2772, 0.2479, 0.0736], ["Al", "4b", 0.3766, 0.2589, 0.8705], ["Al", "4b", 0.4766, 0.2455, 0.6758], ["O", "2a", 0.0647, 0, 0.7233], ["O", "2a", 0.0818, 0, 0.2314], ["O", "2a", 0.1633, 0, 0.5197], ["O", "2a", 0.1951, 0, 0.0266], ["O", "2a", 0.2634, 0, 0.3213], ["O", "2a", 0.277, 0, 0.8295], ["O", "2a", 0.3741, 0, 0.1169], ["O", "2a", 0.3794, 0, 0.6249], ["O", "2a", 0.4627, 0, 0.9225], ["O", "2a", 0.4906, 0, 0.4386], ["O", "2a", 0.5683, 0, 0.7117], ["O", "2a", 0.5981, 0, 0.2273], ["O", "2a", 0.6708, 0, 0.5286], ["O", "2a", 0.6765, 0, 0.0234], ["O", "2a", 0.7773, 0, 0.3212], ["O", "2a", 0.7923, 0, 0.8276], ["O", "2a", 0.8569, 0, 0.1187], ["O", "2a", 0.8769, 0, 0.6328], ["O", "2a", 0.973, 0, 0.918], ["O", "2a", 0.9826, 0, 0.4255], ["O", "4b", 0.0178, 0.2242, 0.8274], ["O", "4b", 0.0345, 0.2243, 0.3207], ["O", "4b", 0.1226, 0.2607, 0.6272], ["O", "4b", 0.1343, 0.2785, 0.1189], ["O", "4b", 0.2088, 0.2487, 0.4214], ["O", "4b", 0.231, 0.2312, 0.9226], ["O", "4b", 0.3192, 0.28, 0.227], ["O", "4b", 0.3287, 0.2643, 0.7232], ["O", "4b", 0.4182, 0.2219, 0.0264], ["O", "4b", 0.4422, 0.2539, 0.5306]], "relaxed_in": "r²SCAN", "starting_structure": "a calculated one from the Materials Project"}, "ground_state": {"method": "r²SCAN", "program": "dft", "energy_above_hull_meV_per_atom": 65, "band_gap_eV": 3.76, "magnetic_order": "none"}, "notes_on_the_results": {"notes": ["Spin–orbit coupling doesn't change the gap in r²SCAN on this structure, and so is taken not to change HSE06's.", "The remaining notes are on the crystal's structure and ground state.", "Another structure of this formula, one from the Materials Project in space group Cm too but with its atoms arranged differently, lies 27 meV per atom below the crystal."]}, "run_times": {"this_property": ["HSE06 single point with band energies (68 atoms, 12 k-points, bands at 2 k-points): 2.6 min on 16 vCPUs (Intel Xeon).", "r²SCAN+SOC single point with band energies (68 atoms, 16 k-points, with a search for the band edges over many further k-points): 4.0 min on 16 vCPUs (Intel Xeon).", "Together these used 1.8 vCPU-hours.", "Of these, the runs added for a study of the band edges with spin–orbit coupling (methods run: r²SCAN+SOC) used 64 vCPU-minutes.", "A calculation may also rest on runs that weren't added for it."]}}